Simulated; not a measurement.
{"formula": "MnFe2O4", "space_group": "Fd-3m", "property": "relaxed structure and ground state", "method": {"name": "BLYP", "program": "dft", "in_general": "The crystal is relaxed with density functional theory in a plane-wave PAW code, using BLYP, a GGA functional, with spin. DFT starts from a learned potential's guess (PET-MAD or PET-OMat) where that lies near the starting structure, and from the starting structure too where the guess goes far. A few collinear magnetic orders are tried wherever a moment survives, and the relaxation keeps the starting symmetry unless such an order lowers it. All this is at 0 K, for perfectly ordered crystals, without zero-point energy, spin–orbit coupling, a Hubbard U or long-range dispersion forces.", "caveats": ["The ground state's runs didn't search the filling of the open d or f shell, so a state of lower energy, perhaps with a gap, may have been missed.", "It is calculated as a normal spinel, with all the Mn on the tetrahedral sites. Real samples are partly inverted."]}, "structure": {"origin_choice": 2, "cell": {"a": 8.533}, "sites": [["Mn", "8a", 0.125, 0.125, 0.125], ["Fe", "16d", 0.5, 0.5, 0.5], ["O", "32e", 0.255, 0.255, 0.255]], "relaxed_in": "BLYP", "starting_structure": "a measured one from the Crystallography Open Database", "before_relaxation": {"space_group": "Fd-3m", "origin_choice": 2, "cell": {"a": 8.498}, "sites": [["Mn", "8a", 0.125, 0.125, 0.125], ["Fe", "16d", 0.5, 0.5, 0.5], ["O", "32e", 0.2639, 0.2639, 0.2639]]}}, "values": {"volume_Å3_per_atom": 11.09, "density_g_per_cm3": 4.93, "formation_energy_eV_per_atom": -1.473, "band_gap_eV": 0.0, "magnetic_order": "ferrimagnetic", "net_spin_moment_μB_per_formula_unit": 5.0, "largest_atomic_spin_moment_μB": 3.6}, "measured": ["The calculation began from the structure of COD 1528316 (Antic et al., The Journal of Physical Chemistry B, 2004)."], "notes_on_the_results": {"notes": ["Relaxed MnFe₂O₄: space group Fd-3m, 14 atoms in the primitive cell, 11.09 Å³ per atom, 4.93 g/cm³", "Neighbours: Mn has 4 O at 1.92 Å [MnO₄ tetrahedron]. Fe has 6 O at 2.09 Å [FeO₆ octahedron]. O has 1 Mn at 1.92 Å and 3 Fe at 2.09 Å. The shortest Fe–Fe distance is 3.02 Å, Mn–Fe 3.54 Å and Mn–Mn 3.69 Å.", "Formation energy: −1.473 eV per atom, from α-Mn (space group I-43m, taken as ferrimagnetic, unlike the real metal), ferromagnetic bcc Fe (space group Im-3m) and O₂ molecules.", "Magnetism: ferrimagnetic, with a net moment of 5.00 μB per formula unit (μ₀M = 0.750 T). Spins are parallel out to 3.02 Å, and opposed in all of the Fe–Mn pairs at 3.54 Å and in none of the Mn–Mn pairs at 3.69 Å. The moments within atomic spheres, whose radii are about 0.4 of each atom's shortest bond and so grow with it, are Mn −3.09, Fe 3.60, O 0.22 μB.", "This is the lowest state found from 30 collinear starts. On one structure close to the final one, rougher runs with fewer k-points give the states these energies in meV per Mn or Fe atom, by the share of pairs that are opposed: this order (none of Fe–Fe at 3.02 Å, all of Fe–Mn at 3.54 Å and none of Mn–Mn at 3.69 Å), −336; 2/3 of Fe–Fe at 3.02 Å, half of Fe–Mn at 3.54 Å and half of Mn–Mn at 3.69 Å, −166; 2/3 of Fe–Fe at 3.02 Å, half of Fe–Mn at 3.54 Å and all of Mn–Mn at 3.69 Å, −160; parallel, 0. With each relaxed and with the full k-points, this state lies 165 meV per Mn or Fe atom below parallel spins. The list leaves out further states, from −157 up.", "The Mn and Fe ions lie on a symmetry axis with their d level partly filled. Uniform strains that split it led to no clearly lower state, but no run started from a Jahn–Teller distortion that alternates from ion to ion. So BLYP could have missed a gap that needs such a distortion, or an order of the orbitals or charges.", "Band gap (BLYP): none, as the valence and conduction bands overlap, by at least 0.09 eV. The density of states at the Fermi level, averaged over about 0.1 eV, is 0.26 per eV per atom. Its spin polarisation is 100%, in favour of the minority spin. It is a half-metal: the majority spin has a gap of 2.18 eV, with the Fermi level 0.26 eV above the gap's lower edge."]}, "run_times": {"this_calculation": ["BLYP single point, 34 runs (spin-polarised): from 5 s to 5.7 min (both of those: 14 atoms, 5×5×5 k-mesh, light settings) on 4 vCPUs, summing to 34 min.", "BLYP single point, 2 runs (28 atoms, 64 k-points, spin-polarised, light settings): 18 to 65 s each on 16 vCPUs (Intel Xeon).", "BLYP relaxation, 2 runs (14 atoms, 6×6×6 k-mesh, spin-polarised): 31 s (5 steps) and 53 s (8 steps) on 4 vCPUs (Intel Xeon).", "BLYP relaxation, 6 runs (spin-polarised): from 23 s (14 atoms, 7×7×7 k-mesh, 3 steps) to 25 min (28 atoms, 150 k-points, 6 steps) on 16 vCPUs (Intel Xeon), summing to 34 min.", "BLYP single point with band energies, 2 runs (14 atoms, 8×8×8 k-mesh, spin-polarised): 10 s (bands at 68 k-points) and 22 s (bands at 180 k-points) on 16 vCPUs (Intel Xeon).", "BLYP single point with band energies, 3 runs (14 atoms, 8×8×8 k-mesh, spin-polarised): from 19 s (bands at 21 k-points) to 20 s (bands at 15 k-points) on 4 vCPUs (Intel Xeon), summing to 59 s.", "Together these used 12 vCPU-hours."]}}